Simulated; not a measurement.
{"series": "Capture at the (-1/-2) level of H_i in silicon, alone and with a neighbouring defect", "what_changes": "the neighbour", "about": "These values are gathered from the members' own records, and the series may have further members that aren't given here. A pair of members is compared in the methods that have both. The methods disagree on it if two put it in opposite orders, each by more than any stated margin, and it's otherwise too close to tell if one is within that margin. Signs are counted likewise. A percentage is null where the mean size is within the margin. Agreement between methods doesn't show that they're right.", "quantities": [{"quantity": "the level above the valence band, in eV", "methods_and_checks": ["DFT, in supercells of 120 to 224 sites, with the screened hybrid HSE06, r²SCAN with 1/ε∞ of exact exchange (DD-r²SCAN), the middle-range hybrid HISS and plain r²SCAN. Each has its own band edges and its own curves, along the line between the two charges' minima. A small v is a vacancy. HSE06's levels passed their lab check, missing 55 measured ones, mostly in Si, Ge and GaN, by 0.13 eV on average (10% of the gap), while HISS's and r²SCAN's failed it. HSE06's differences within a host missed by 0.14 eV, nearly their own mean size, its only three in oxides were about 0.4 eV too shallow, and no gate oxide or silicon nitride was checked."], "members": [{"member": "Ag_Si–H_i", "note": "Its own record has further notes. It's outside the gap in r²SCAN.", "HSE06": 1.14, "DD-r²SCAN": 1.14, "r²SCAN": 0.93}, {"member": "Au_Si–H_i", "note": "Its own record has further notes. It's outside the gap in r²SCAN.", "HSE06": 1.01, "DD-r²SCAN": 1.02, "HISS": 1.21, "r²SCAN": 0.82}], "agreement": {"margin": 0.03, "all methods": {"on_each_member's_sign": {"agree": 2, "disagree": 0}, "on_each_pair's_order": {"agree": 1, "disagree": 0}}, "DD-r²SCAN against HSE06": {"on_each_member's_sign": {"agree": 2, "disagree": 0}, "on_each_pair's_order": {"agree": 1, "disagree": 0}, "mean_difference": 0.005, "mean_absolute_difference_as_percent_of_the_mean_size": 0.5, "mean_absolute_difference_in_changes_between_members_as_percent_of_their_mean_size": 7.7}, "r²SCAN against HSE06": {"on_each_member's_sign": {"agree": 2, "disagree": 0}, "on_each_pair's_order": {"agree": 1, "disagree": 0}, "mean_difference": -0.2, "mean_absolute_difference_as_percent_of_the_mean_size": 18.6, "mean_absolute_difference_in_changes_between_members_as_percent_of_their_mean_size": 15.4}}}, {"quantity": "the mean of the two charges' relaxation energies, in eV", "methods_and_checks": ["DFT, in supercells of 120 to 224 sites, with the screened hybrid HSE06, r²SCAN with 1/ε∞ of exact exchange (DD-r²SCAN), the middle-range hybrid HISS and plain r²SCAN. Each has its own band edges and its own curves, along the line between the two charges' minima. A small v is a vacancy. These missed their lab check: 20 in HSE06, mostly in GaN, were too large by 0.17 eV on average (53% of their mean), as an offset and not a factor, though changes within a host were good to 28%."], "members": [{"member": "Ag_Si–H_i", "note": "Its own record has further notes.", "HSE06": 0.11, "DD-r²SCAN": 0.11, "r²SCAN": 0.09}, {"member": "Au_Si–H_i", "note": "Its own record has further notes.", "HSE06": 0.14, "DD-r²SCAN": 0.14, "HISS": 0.16, "r²SCAN": 0.1}], "agreement": {"margin": 0.03, "all methods": {"on_each_member's_sign": {"agree": 2, "disagree": 0}, "on_each_pair's_order": {"agree": 0, "disagree": 0, "too_close_to_tell": 1}}, "DD-r²SCAN against HSE06": {"on_each_member's_sign": {"agree": 2, "disagree": 0}, "on_each_pair's_order": {"agree": 0, "disagree": 0, "too_close_to_tell": 1}, "mean_difference": 0.0, "mean_absolute_difference_as_percent_of_the_mean_size": 0.0, "mean_absolute_difference_in_changes_between_members_as_percent_of_their_mean_size": 0.0}, "r²SCAN against HSE06": {"on_each_member's_sign": {"agree": 2, "disagree": 0}, "on_each_pair's_order": {"agree": 0, "disagree": 0, "too_close_to_tell": 1}, "mean_difference": -0.03, "mean_absolute_difference_as_percent_of_the_mean_size": 24.0, "mean_absolute_difference_in_changes_between_members_as_percent_of_their_mean_size": 66.7}}}, {"quantity": "the classical barrier to capturing an electron, in eV, where the level is in the gap and the curves give one under 2.5", "methods_and_checks": ["DFT, in supercells of 120 to 224 sites, with the screened hybrid HSE06, r²SCAN with 1/ε∞ of exact exchange (DD-r²SCAN), the middle-range hybrid HISS and plain r²SCAN. Each has its own band edges and its own curves, along the line between the two charges' minima. A small v is a vacancy. These missed their lab check: half of 16 in HSE06 were 0.12 to 2.3 eV where the measured activation energy is under 0.09, so a high one doesn't show that the real capture is slow."], "members": [{"member": "Ag_Si–H_i", "note": "Its own record has further notes.", "HSE06": 0.03, "DD-r²SCAN": 0.02}, {"member": "Au_Si–H_i", "note": "Its own record has further notes.", "HSE06": 0.0, "DD-r²SCAN": 0.0, "HISS": 0.0}], "agreement": {"margin": 0.03, "all methods": {"on_each_member's_sign": {"agree": 0, "disagree": 0, "too_close_to_tell": 2}, "on_each_pair's_order": {"agree": 0, "disagree": 0, "too_close_to_tell": 1}}, "DD-r²SCAN against HSE06": {"on_each_member's_sign": {"agree": 0, "disagree": 0, "too_close_to_tell": 2}, "on_each_pair's_order": {"agree": 0, "disagree": 0, "too_close_to_tell": 1}, "mean_difference": -0.005, "mean_absolute_difference_as_percent_of_the_mean_size": null, "mean_absolute_difference_in_changes_between_members_as_percent_of_their_mean_size": null}}}, {"quantity": "the classical barrier to capturing a hole, in eV, where the level is in the gap and the curves give one under 2.5", "methods_and_checks": ["DFT, in supercells of 120 to 224 sites, with the screened hybrid HSE06, r²SCAN with 1/ε∞ of exact exchange (DD-r²SCAN), the middle-range hybrid HISS and plain r²SCAN. Each has its own band edges and its own curves, along the line between the two charges' minima. A small v is a vacancy. These missed their lab check: half of 16 in HSE06 were 0.12 to 2.3 eV where the measured activation energy is under 0.09, so a high one doesn't show that the real capture is slow."], "members": [{"member": "Ag_Si–H_i", "note": "Its own record has further notes. HSE06's rests on an extended curve."}, {"member": "Au_Si–H_i", "note": "Its own record has further notes. HSE06's and DD-r²SCAN's rest on an extended curve."}]}]}